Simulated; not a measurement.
{"formula": "LiYb2Cl5", "space_group": "C2/c", "property": "Bader charges", "method": {"name": "r²SCAN, with Bader's analysis of the density", "program": "our DFT code", "known_error": "In our tests on over 100 crystals, our DFT code's and VASP's mean charges of an element differed by 0.01 e in the median, and by about 0.3 e at most, in perchlorates, where our DFT code's match a calculation with all the electrons."}, "notes": ["A Bader charge is not an oxidation state: in a salt it's usually smaller, and in an alloy it also counts how the atoms share the space.", "Our own script averages the atoms' charges, and gives any maximum of the density on a bond between two like atoms of a non-metal or metalloid to those atoms.", "The values leave out spin–orbit coupling.", "The remaining notes are on the crystal's structure and ground state.", "r²SCAN binds trivalent Yb too weakly, by about 0.6 eV for each Yb atom beyond its usual error, and divalent YbCl₂ by 0.4, in our tests against measurement.", "r²SCAN puts ytterbium's filled 4f states too high, so the real gap may be much wider than r²SCAN's.", "With spin–orbit coupling a gap in r²SCAN is usually too narrow, so it needn't be nearer the real one than the gap without."], "structure": {"cell": {"a": 15.224, "b": 6.469, "c": 7.112, "beta": 95.66}, "sites": [["Li", "4c", 0.25, 0.25, 0], ["Yb", "8f", 0.1036, 0.2257, 0.5697], ["Cl", "4e", 0, 0.0681, 0.25], ["Cl", "8f", 0.0915, 0.3812, 0.925], ["Cl", "8f", 0.219, 0.0727, 0.3159]], "relaxed_in": "r²SCAN", "starting_structure": "a calculated one from the Materials Project"}, "values": {"mean_charges_e": {"Li": 0.91, "Yb": 1.61, "Cl": -0.83}, "mean_basin_volumes_Å3": {"Li": 3.6, "Yb": 16.2, "Cl": 27.6}}, "ground_state": {"method": "r²SCAN", "program": "our DFT code", "energy_above_hull_meV_per_atom": 6, "magnetic_order": "none"}, "run_times": {"this_property": ["Our DFT code, r²SCAN single point with Bader charges (16 atoms, 120 k-points): 11 s on 16 vCPUs (AMD EPYC)."]}}